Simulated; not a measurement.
{"formula": "Ba3NdRu2O9", "space_group": "P6_3/mmc", "property": "magnetic ordering temperature, exchange couplings and magnons", "method": {"name": "r²SCAN fit to collinear orders' energies, with a classical Monte Carlo", "program": "Our DFT code and UppASD 6.0.2", "known_error": "On insulators in our tests, it came within a quarter of the measured ordering temperature for 8 of 17, and was mostly too high."}, "notes": ["The couplings are from the energies of collinear orders, with the relaxed crystal held. 9 runs were made, in cells of up to 60 atoms. The k-meshes have 24 to 50 points.", "The Curie–Weiss temperature is much rougher than an ordering temperature, and can have the wrong sign where couplings compete.", "With the same couplings, quantum spins S would have mean-field and Curie–Weiss temperatures (S + 1)/S times as large as these classical ones.", "The remaining notes are on the crystal's structure and ground state.", "Nd is calculated as trivalent, with its 4f electrons held in the core, so their moment and levels are left out. Its PAW file is pslibrary's, regenerated with an added f projector that was set by agreement with VASP.", "r²SCAN can choose the wrong magnetic order, or give one to a crystal that really has none."], "caution": "Some of these results are doubtful; see the notes after them.", "values": {"neel_temperature_without_4f_moments_K": null}, "structure": {"cell": {"a": 5.954, "c": 14.896}, "sites": [["Ba", "2b", 0, 0, 0.25], ["Ba", "4f", "1/3", "2/3", 0.1075], ["Nd", "2a", 0, 0, 0], ["Ru", "4f", "1/3", "2/3", 0.6642], ["O", "6h", 0.5106, 0.0212, 0.25], ["O", "12k", 0.1775, 0.355, 0.594]], "relaxed_in": "r²SCAN", "starting_structure": "a measured one from the Crystallography Open Database"}, "ground_state": {"method": "r²SCAN", "program": "our DFT code", "energy_above_hull_meV_per_atom": 0, "magnetic_order_without_4f_moments": "antiferromagnetic"}, "notes_on_the_results": {"notes": ["The fit is too poor for any of the figures below to be given as a value. Such a misfit comes from couplings of more than two spins, from orbitals that are filled differently in different orders, or from longer couplings than could be fitted.", "They are fitted to E = −Σ J e·e over pairs of unit vectors, so a positive J favours parallel spins. There are 4 couplings, out to 6.5 Å, which take in those of longer bonds. Of the couplings, 3 are too small to tell from none, and taken as none. The fit misses the energies by 14 meV per spin, where those energies span 140 meV per spin. The spins are Ru 2.5 μB, by the orders' net moments. The 4f spins of Nd are left out, since those electrons are held in the core. So these results are for the other spins alone. In the real crystal the 4f spins couple to those, which can change the order, its temperature and its magnons, most where the other spins' own couplings are weak.", "The chief couplings in meV, each with the first atom's number of such neighbours: Ru–Ru +110.8 (1 at 2.56 Å).", "All of one atom's couplings add up to: Ru +111 meV.", "In the model this order is stable against every small turn, so no spiral, canting or other order lies lower.", "In a classical Monte Carlo (UppASD) it is disordered even at a twenty-fifth of the 429 K of mean field, so no ordering temperature or magnons are given. Its couplings of over a twentieth of the strongest join the spins only into small groups. The Curie–Weiss temperature is +429 K for these classical spins.", "The remaining notes are on the crystal's structure and ground state.", "Without a U, the gap in r²SCAN of a compound with moments on an open d shell can be several times too narrow.", "The ground state leaves out spin–orbit coupling, which is strong on Ru, and can change or remove the moments, and with them the order and any gap."]}, "run_times": {"this_property": ["Our DFT code, r²SCAN single point, 6 runs (spin-polarised): from 22 s (30 atoms, 50 k-points) to 63 s (60 atoms, 24 k-points) on 16 vCPUs (AMD EPYC), summing to 4.1 min.", "Our DFT code, r²SCAN single point, 3 runs (30 atoms, 50 k-points, spin-polarised): 46 to 72 s each on 4 vCPUs (AMD EPYC), summing to 3.1 min.", "UppASD, classical Heisenberg Monte Carlo temperature scan with the model's ground state and spin waves (8 spins and 4 couplings per cell, supercells of some thousands of spins): 5 s on 16 vCPUs (AMD EPYC).", "Together these used 79 vCPU-minutes."]}}